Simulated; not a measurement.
{"formula": "SrMn3Br8", "space_group": "R-3m", "property": "refractive index and optical absorption", "method": {"name": "r²SCAN+U+rVV10 by independent particles, moved to HSE06's gap, without excitons, local fields, phonons or spin–orbit coupling", "program": "dft", "known_error": "We have no test on magnets, and in our tests on 54 other crystals with direct gaps over 1.2 eV, it missed the refractive index measured below the gap by 3% on average."}, "notes": ["In a magnet one shift for all transitions is crude, and those within an ion's own shell, which colour many such crystals, are missing. Local fields would lower the index and the absorption most for light polarised perpendicular to its layers. In our tests on four layered semiconductors, that index less the one within the layers was 0.2 to 0.6 too high, so a large birefringence may be half the real one, and a small one many times too small or of the wrong sign.", "The onsets share the error of HSE06's gap. We have no test on such salts of divalent manganese, and in our tests on ten ionic halides without moments, to which it gave 4 to 6 eV, HSE06 was 1.1 to 2.6 eV narrower than the measured band gap.", "The remaining notes are on the crystal's structure and ground state.", "In our tests on five chlorides and bromides, the gap in r²SCAN with a U was up to 1.5 eV too narrow.", "r²SCAN+U+rVV10 can choose the wrong magnetic order, or give one to a crystal that really has none."], "values": {"refractive_index_at_long_wavelengths": 1.89, "electronic_permittivity": 3.56, "refractive_index_at_589_nm": 1.93, "refractive_index_at_589_nm_by_polarisation": {"across c": 1.94, "along c": 1.9}, "birefringence_at_long_wavelengths": 0.041, "birefringence_at_589_nm": 0.045, "abbe_number": 30, "onset_of_direct_absorption_at_1_per_μm_eV": 5.02, "onset_above_band_gap_eV": 0.54, "onset_of_direct_absorption_at_10_per_μm_eV": 5.54, "direct_absorption_at_589_nm_per_μm": 0, "efficiency_of_an_ideal_solar_cell_0.5_μm_thick_by_direct_absorption_percent": 0.0}, "structure": {"cell": {"a": 8.063, "c": 18.76}, "sites": [["Sr", "3a", 0, 0, 0], ["Mn", "9e", 0.5, 0, 0], ["Br", "6c", 0, 0, 0.2533], ["Br", "18h", 0.152, 0.848, 0.5846]], "relaxed_in": "r²SCAN+U+rVV10 (U = 1.7 eV on Mn)", "starting_structure": "a calculated one from the Alexandria database"}, "ground_state": {"method": "r²SCAN+U+rVV10", "program": "dft", "energy_above_hull_meV_per_atom": 50, "magnetic_order": "antiferromagnetic"}, "notes_on_the_results": {"notes": ["Every transition is moved up by 0.64 eV, which makes the least direct gap 4.47 eV, as in HSE06. That is also its band gap.", "The transition across r²SCAN+U+rVV10's least direct gap is forbidden or nearly so: its Kane energy 2|p|²/m is under 0.01 eV. The first transition at that point whose mean Kane energy is 1 eV or more lies 0.70 eV higher.", "Direct absorption that is under 1 per μm, but can still matter in a thick piece, begins at the least direct gap of 4.47 eV.", "Some polarisation reaches 1 per μm at 4.95 eV, and at 5.13 eV all of them do, a spread of 0.17 eV. By axis, it is first reached at 5.12 eV across c and 4.95 eV along c.", "Up to 11 eV, the mean ε₂, smoothed by 0.1 eV, has peaks of 2.7 at 5.8 eV, 5.3 at 7.6 eV and 5.2 at 9.3 eV.", "The remaining notes are on the crystal's structure and ground state.", "The crystal's relaxation began in space group C2/m with 12 atoms in the primitive cell, and ended within 0.03 Å of the higher symmetry of space group R-3m."]}, "run_times": {"this_property": ["HSE06 single point with band energies (24 atoms, 15 k-points, bands at 5 k-points, spin-polarised): 54 s on 32 vCPUs (Intel Xeon).", "r²SCAN+U+rVV10 single point with independent-particle optics (24 atoms, 60 k-points, 30-point k-mesh for the optics, 275 bands, k·p interpolation between the k-points, spin-polarised): 2.6 min on 16 vCPUs (Intel Xeon).", "r²SCAN+U+rVV10 single point with independent-particle optics (24 atoms, 60 k-points, 1 k-point for the optics, 100 empty bands, spin-polarised): 85 s on 16 vCPUs (Intel Xeon).", "Together these used 94 vCPU-minutes."]}}